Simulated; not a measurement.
{"formula": "SrBi2HfO6", "space_group": "R3", "property": "refractive index and optical absorption", "method": {"name": "r²SCAN with spin–orbit coupling, by independent particles, with the shift that would give HSE06's gap without the coupling, and without excitons, local fields or phonons", "program": "dft", "known_error": "In our tests it missed 15 measured gaps of compounds of Tl, Pb or Bi by 0.4 eV on average, mostly too low, and eight refractive indices were 4% too high."}, "notes": ["Each transition is smeared by 0.1 eV, which limits how well an onset is placed.", "The remaining notes are on the crystal's structure and ground state.", "With spin–orbit coupling a gap in r²SCAN is usually too narrow, so it needn't be nearer the real one than the gap without."], "caution": "The crystal's structure or ground state is in some doubt; see the notes after the results.", "values": {"refractive_index_at_long_wavelengths": 2.26, "electronic_permittivity": 5.12, "refractive_index_at_589_nm": 2.37, "refractive_index_at_589_nm_by_polarisation": {"across c": 2.4, "along c": 2.32}, "birefringence_at_long_wavelengths": 0.062, "birefringence_at_589_nm": 0.083, "abbe_number": 15, "onset_of_direct_absorption_at_1_per_μm_eV": 3.54, "onset_above_band_gap_eV": 0.03, "onset_of_direct_absorption_at_10_per_μm_eV": 3.63, "direct_absorption_at_589_nm_per_μm": 0, "efficiency_of_an_ideal_solar_cell_0.5_μm_thick_by_direct_absorption_percent": 1.1}, "structure": {"cell": {"a": 6.015, "c": 15.066}, "sites": [["Bi", "3a", 0, 0, 0], ["Bi", "3a", 0, 0, 0.4995], ["Sr", "3a", 0, 0, 0.7211], ["Hf", "3a", 0, 0, 0.2084], ["O", "9b", 0.0742, 0.4116, 0.7722], ["O", "9b", 0.0733, 0.7348, 0.2654]], "relaxed_in": "r²SCAN", "starting_structure": "a guess, made by putting other elements into a known structure and scaling its cell"}, "ground_state": {"method": "r²SCAN", "program": "dft", "energy_above_hull_meV_per_atom": 103, "magnetic_order": "none"}, "notes_on_the_results": {"notes": ["Every transition is moved up by 0.68 eV, which without the coupling would make the least direct gap 4.25 eV, as in HSE06. The coupling narrows r²SCAN's least direct gap by 0.71 eV, to 2.86 eV, which the shift makes 3.54 eV. It narrows r²SCAN's band gap by 0.66 eV, and the same change turns the 4.17 eV in HSE06 into 3.51 eV.", "Up to 11 eV, the mean ε₂, smoothed, has peaks of 6.3 at 5.9 eV and 5.7 at 7.4 eV.", "Without the coupling, by the same functional and shift, absorption would reach 1 per μm at 4.25 eV, which is 0.08 eV above its band gap of 4.17 eV; the index at 589 nm would be 2.29; the Abbe number would be 20.3; a film's efficiency would be 0.0%.", "The remaining notes are on the crystal's structure and ground state.", "The crystal's relaxation moved far from the starting structure.", "Without spin–orbit coupling, a wide gap in r²SCAN of an oxide of Bi is typically within about 10% of the measured edge of absorption."]}, "run_times": {"this_property": ["r²SCAN single point (10 atoms, 4×4×4 k-mesh): 6 s on 4 vCPUs (AMD EPYC).", "HSE06 single point with band energies (10 atoms, 3×3×3 k-mesh, bands at 6 k-points): 20 s on 16 vCPUs (AMD EPYC).", "r²SCAN+SOC single point with band energies (10 atoms, 4×4×4 k-mesh, with a search for the band edges over many further k-points): 12 s on 16 vCPUs (AMD EPYC).", "r²SCAN+SOC single point with independent-particle optics (10 atoms, 196 k-points, 5,292-point k-mesh for the optics, 86 empty bands): 17 min on 32 vCPUs (AMD EPYC).", "r²SCAN single point with independent-particle optics (10 atoms, 196 k-points, 5,292-point k-mesh for the optics, 43 empty bands): 4.0 min on 16 vCPUs (AMD EPYC).", "r²SCAN single point with independent-particle optics (10 atoms, 5×5×5 k-mesh, 43 empty bands): 6.3 min on 4 vCPUs (AMD EPYC).", "Together these used 11 vCPU-hours."]}}